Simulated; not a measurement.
{"formula": "Pb2SmAl3O8", "space_group": "Pn-3m", "property": "dielectric response", "method": {"name": "r²SCAN perturbation theory, at 0 K", "program": "our DFT code", "known_error": "In our tests of r²SCAN on salts of Pb or Bi, without spin–orbit coupling, the static permittivity was typically 17% from the measured one and up to 68% (12 crystals), and no electronic permittivity under 10 was compared with a measurement, but no tested crystal had 4f in the core."}, "notes": ["The indices and the reflectance, at normal incidence, hold well below the gap and above the vibrations, and the polarisability is by Clausius and Mossotti's relation.", "Tensors have x along a and y in the plane of a and b, and a Born tensor is that of the atom at its site's listed position, with a row for each direction of the field. An element's sites are numbered in the structure's order.", "The listed frequencies are harmonic, at Γ and transverse, with each degenerate set given once. Stability away from Γ wasn't calculated.", "The remaining notes are on the crystal's structure and ground state.", "Sm is calculated as trivalent, with its 4f electrons held in the core, so their moment and levels are left out. Its PAW file is pslibrary's, regenerated with an added f projector that was set by agreement with VASP.", "Sm's empty 4f level may really lie below the conduction band, and narrow the gap.", "The gap in r²SCAN is usually too narrow, unless a real 4f level lies inside it.", "With spin–orbit coupling a gap in r²SCAN is usually too narrow, so it needn't be nearer the real one than the gap without.", "The ground state's values with spin–orbit coupling are our DFT code's without it, plus the changes that VASP finds in r²SCAN, since our DFT code can't add it with our PAW files that hold 4f electrons in the core."], "caution": "The crystal's structure or ground state is in some doubt; see the notes after the results.", "values": {"static_permittivity": 14.6, "electronic_permittivity": 3.64, "ionic_permittivity": 10.9, "refractive_index": 1.91, "principal_refractive_indices": [1.908, 1.908, 1.908], "birefringence": 0.0, "reflectance_below_the_gap": 0.098, "electronic_polarisability_Å3_per_formula_unit": 24.0, "static_permittivity_tensor": [[14.6, 0, 0], [0, 14.6, 0], [0, 0, 14.6]], "electronic_permittivity_tensor": [[3.64, 0, 0], [0, 3.64, 0], [0, 0, 3.64]], "born_charges_e": [{"site": "Pb", "mean": 2.69, "tensor": [[2.69, 0.49, 0.49], [0.49, 2.69, 0.49], [0.49, 0.49, 2.69]]}, {"site": "Sm", "mean": 4.04, "tensor": [[4.04, 0.41, 0.41], [0.41, 4.04, 0.41], [0.41, 0.41, 4.04]]}, {"site": "Al", "mean": 2.58, "tensor": [[1.93, 0, 0], [0, 2.9, 0.24], [0, 0.24, 2.9]]}, {"site": "O1", "mean": -2.52, "tensor": [[-2.52, -0.21, -0.21], [-0.21, -2.52, -0.21], [-0.21, -0.21, -2.52]]}, {"site": "O2", "mean": -2.02, "tensor": [[-2.02, 0.26, 0.1], [0.26, -2.02, 0.1], [0.17, 0.17, -2.03]]}], "infrared_active_frequencies_cm-1": [39, 65, 89, 121, 163, 220, 276, 336, 384, 410, 572, 661, 897], "permittivity_that_each_adds": [1.21, 2.19, 0.01, 3.75, 0.0, 0.02, 0.05, 3.14, 0.05, 0.03, 0.11, 0.05, 0.33], "other_optical_frequencies_cm-1": [49, 49, 52, 64, 75, 81, 97, 99, 109, 110, 125, 126, 149, 163, 178, 188, 192, 197, 214, 244, 257, 263, 265, 280, 303, 312, 313, 318, 331, 353, 376, 380, 388, 397, 401, 414, 430, 483, 486, 489, 502, 544, 546, 558, 589, 668, 855, 874, 916, 929, 936, 949, 950, 983, 985], "highest_polar_longitudinal_frequency_cm-1": 945}, "structure": {"origin_choice": 2, "cell": {"a": 9.506}, "sites": [["Pb", "8e", 0.3832, 0.3832, 0.3832], ["Sm", "4b", 0, 0, 0], ["Al", "12f", 0.5, 0.25, 0.75], ["O", "8e", 0.1404, 0.1404, 0.1404], ["O", "24k", 0.0928, 0.0928, 0.7642]], "relaxed_in": "r²SCAN", "starting_structure": "a measured one from the Crystallography Open Database"}, "ground_state": {"method": "r²SCAN", "program": "our DFT code", "energy_above_hull_meV_per_atom": 18, "magnetic_order_without_4f_moments": "none"}, "notes_on_the_results": {"notes": ["Of the 10.9 that the ions add to the mean permittivity, 3.75 comes from the vibration at 121 cm⁻¹ (kinetic energy 49% Sm, 38% O and 13% Al), 3.14 from that at 336 cm⁻¹ (84% O and 13% Al) and 2.19 from that at 65 cm⁻¹ (55% O, 24% Pb and 17% Al). The lowest vibration that adds 0.1 or more is at 39 cm⁻¹ (39% O, 33% Sm and 22% Pb), and adds 1.21. The polar vibrations' mean frequency, weighted by what each adds and taken over inverse squares, is 82 cm⁻¹.", "The lowest optical vibration's kinetic energy is 39% O, 33% Sm and 22% Pb, and the highest one's 79% O and 21% Al.", "The structure's symmetry forbids piezoelectricity.", "The remaining notes are on the crystal's structure and ground state.", "The ground state's band edges weren't searched for again with spin–orbit coupling, so its gap with that may be too wide."]}, "run_times": {"this_property": ["Our DFT code, r²SCAN DFPT Γ-point phonons, permittivity and Born charges with their ground state (56 atoms, 3×3×3 k-mesh): 25 min on 16 vCPUs (AMD EPYC)."]}}